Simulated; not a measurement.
{"formula": "La2WTe6O18", "space_group": "P3c1", "property": "refractive index and optical absorption", "method": {"name": "r²SCAN+rVV10 by independent particles, moved to HSE06's gap, without excitons, local fields, phonons or spin–orbit coupling", "program": "dft", "known_error": "In our tests on 54 crystals with direct gaps over 1.2 eV, it missed the refractive index measured below the gap by 3% on average, while Abbe numbers were about a quarter too high, and absorption near the edge was often only half the measured."}, "notes": ["Local fields would lower the index and the absorption most for light polarised perpendicular to its layers. In our tests on four layered semiconductors, that index less the one within the layers was 0.2 to 0.6 too high, so a large birefringence may be half the real one, and a small one many times too small or of the wrong sign. If p, d or f levels of W and Te form a band edge, spin–orbit coupling mixes them, which can brighten a weak or forbidden transition, though not one that parity forbids, and can shrink the spread between polarisations. r²SCAN+rVV10 misplaces the f levels of La, so the transitions from or to them are unreliable.", "The onsets share the error of HSE06's gap. In our tests on 25 oxides of early transition metals to which it gave 2 to 4 eV, HSE06 missed the measured gap, mostly an edge of absorption, by 0.4 eV on average, and was usually too wide.", "The remaining notes are on the crystal's structure and ground state.", "The gap in r²SCAN+rVV10 is typically 20 to 30% too narrow, by our tests."], "structure": {"cell": {"a": 6.794, "c": 20.144}, "sites": [["La", "2a", 0, 0, 0], ["La", "2b", "1/3", "2/3", 0.0136], ["W", "2c", "2/3", "1/3", 0.0349], ["Te", "6d", 0.0307, 0.3339, 0.1717], ["Te", "6d", 0.0344, 0.3324, 0.8416], ["O", "2a", 0, 0, 0.3497], ["O", "2b", "1/3", "2/3", 0.1544], ["O", "2c", "2/3", "1/3", 0.1243], ["O", "6d", 0.0482, 0.2979, 0.0803], ["O", "6d", 0.0918, 0.4295, 0.3166], ["O", "6d", 0.0949, 0.3624, 0.9316], ["O", "6d", 0.2414, 0.0044, 0.6953], ["O", "6d", 0.4228, 0.0848, 0.5044]], "relaxed_in": "r²SCAN+rVV10", "starting_structure": "a calculated one from the Alexandria database"}, "values": {"refractive_index_at_long_wavelengths": 2.15, "electronic_permittivity": 4.64, "refractive_index_at_589_nm": 2.23, "refractive_index_at_589_nm_by_polarisation": {"across c": 2.25, "along c": 2.17}, "birefringence_at_long_wavelengths": 0.072, "birefringence_at_589_nm": 0.087, "abbe_number": 22, "onset_of_direct_absorption_at_1_per_μm_eV": 4.03, "onset_above_band_gap_eV": 0.28, "onset_of_direct_absorption_at_10_per_μm_eV": 4.48, "direct_absorption_at_589_nm_per_μm": 0, "efficiency_of_an_ideal_solar_cell_0.5_μm_thick_by_direct_absorption_percent": 0.1}, "ground_state": {"method": "r²SCAN+rVV10", "program": "dft", "energy_above_hull_meV_per_atom": 3, "magnetic_order": "none"}, "notes_on_the_results": {"notes": ["Every transition is moved up by 0.78 eV, which makes the least direct gap 3.84 eV, as in HSE06. The band gap in HSE06 is 3.75 eV, and without phonons nothing is absorbed between the two.", "The transition across r²SCAN+rVV10's least direct gap, at M, is weak: its Kane energy 2|p|²/m is 0.03 eV, as a mean over polarisations (0.02 across c and 0.06 along c). That is summed over the 2 transitions within about 0.03 eV of the lowest. The first transition at that point whose mean Kane energy is 1 eV or more lies 0.50 eV higher.", "Some polarisation reaches 1 per μm at 3.92 eV, and at 4.06 eV all of them do, a spread of 0.14 eV. By axis, it is first reached at 4.06 eV across c and 3.92 eV along c.", "Up to 11 eV, the mean ε₂, smoothed by 0.1 eV, has a peak of 5.8 at 6.5 eV."]}, "run_times": {"this_property": ["HSE06 single point with band energies (54 atoms, 9 k-points, bands at 4 k-points): 83 s on 32 vCPUs (AMD EPYC).", "r²SCAN+rVV10 single point with independent-particle optics (54 atoms, 36 k-points, 466 bands, k·p interpolation between the k-points): 79 s on 16 vCPUs (AMD EPYC).", "r²SCAN+rVV10 single point with independent-particle optics (54 atoms, 36 k-points, 1 k-point for the optics, 144 empty bands): 75 s on 16 vCPUs (AMD EPYC).", "Together these used 85 vCPU-minutes."]}}